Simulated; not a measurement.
{"formula": "Sr2AlSi3", "space_group": "Imm2", "property": "plasma frequency and Fermi velocity", "method": {"name": "r²SCAN", "program": "The DFT code and BoltzTraP2 26.3.1", "known_error": "In our tests on 28 metals, its plasma frequencies missed the measured ones by 13% in the median and were mostly too high, most of all in the magnets Fe and FeSn, at 1.7 and 2.6 times the measured."}, "notes": ["BoltzTraP2 interpolated the bands from 605 irreducible k-points. The sums over the Fermi surface are at 300 K, without spin–orbit coupling. The plasma frequency is Drude's, unscreened. All electrons are taken to have one mean free path λ, which isn't calculated. Correlations that make electrons heavier are left out."], "values": {"plasma_frequency_eV": 3.92, "rms_fermi_velocity_1e5_m_per_s": 6.25, "resistivity_times_mean_free_path_1e-16_ohm_m2": 20.8, "lowest_plasma_frequency_eV": 3.13, "highest_plasma_frequency_eV": 4.95, "resistivity_times_mean_free_path_along_best_axis_1e-16_ohm_m2": 13.2, "resistivity_times_mean_free_path_along_worst_axis_1e-16_ohm_m2": 31.1}, "structure": {"cell": {"a": 4.393, "b": 4.449, "c": 14.395}, "sites": [["Sr", "2a", 0, 0, 0], ["Sr", "2b", 0, 0.5, 0.2587], ["Al", "2a", 0, 0, 0.5878], ["Si", "2a", 0, 0, 0.4177], ["Si", "2b", 0, 0.5, 0.6734], ["Si", "2b", 0, 0.5, 0.8366]], "relaxed_in": "r²SCAN", "starting_structure": "a calculated one from the Alexandria database"}, "ground_state": {"method": "r²SCAN", "program": "dft", "energy_above_hull_meV_per_atom": 30, "magnetic_order": "none"}, "notes_on_the_results": {"notes": ["The plasma frequency is 4.95 eV along a, 3.42 along b and 3.13 along c, with a root mean square of 3.92. On their own k-mesh, these sums have 0.35 states per eV and atom at the Fermi level.", "The resistivity times λ is 13.2 × 10⁻¹⁶ Ω m² along a, 27.5 along b and 31.1 along c, with a harmonic mean of 20.8."]}, "run_times": {"this_property": ["r²SCAN single point with band energies (6 atoms, 336 k-points, bands at 98 k-points): 17 s on 4 vCPUs (AMD EPYC).", "r²SCAN single point with band energies, 4 runs (6 atoms, 336 k-points): from 8 s (bands at 278 k-points) to 18 s (bands at 605 k-points) on 16 vCPUs, summing to 46 s.", "BoltzTraP2, band interpolation and Boltzmann transport, 3 runs (6 atoms, 3 bands): from 6 s (98 irreducible k-points) to 7 s (605 irreducible k-points) on 4 vCPUs (AMD EPYC), summing to 19 s.", "Together these used 15 vCPU-minutes."]}}